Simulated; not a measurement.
{"formula": "Ba6In2NF", "space_group": "Fm-3m", "property": "Bader charges", "method": {"name": "r²SCAN+rVV10, with Bader's analysis of the density", "program": "our DFT code", "known_error": "In our tests on over 100 crystals, our DFT code's and VASP's mean charges of an element differed by 0.01 e in the median, and by about 0.3 e at most, in perchlorates, where our DFT code's match a calculation with all the electrons."}, "notes": ["A Bader charge is not an oxidation state: in a salt it's usually smaller, and in an alloy it also counts how the atoms share the space.", "Our own script averages the atoms' charges, and gives any maximum of the density on a bond between two like atoms of a non-metal or metalloid to those atoms.", "Electrons between the atoms, as in an electride, count as an atom's unless the density has a maximum there."], "caution": "The crystal's structure or ground state is in some doubt; see the notes after the results.", "values": {"mean_charges_e": {"Ba": 1.11, "In": -1.94, "N": -1.86, "F": -0.91}, "mean_basin_volumes_Å3": {"Ba": 31.3, "In": 59.7, "N": 18.1, "F": 15.3}}, "structure": {"cell": {"a": 11.085}, "sites": [["Ba", "24e", 0.2418, 0, 0], ["In", "8c", 0.25, 0.25, 0.25], ["N", "4a", 0, 0, 0], ["F", "4b", 0.5, 0.5, 0.5]], "relaxed_in": "r²SCAN+rVV10", "starting_structure": "a calculated one from the Materials Project"}, "ground_state": {"method": "r²SCAN+rVV10", "program": "our DFT code", "energy_above_hull_meV_per_atom": 0, "magnetic_order": "ferromagnetic"}, "notes_on_the_results": {"notes": ["The remaining notes are on the crystal's structure and ground state.", "DFT often gives a metal weak moments that the real one lacks, so this one's may not be real."]}, "run_times": {"this_property": ["Our DFT code, r²SCAN+rVV10 single point with Bader charges (10 atoms, 7×7×7 k-mesh, spin-polarised): 23 s on 16 vCPUs (AMD EPYC)."]}}